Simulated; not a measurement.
{"formula": "IrPt2Sb6", "space_group": "P-31m", "property": "electric field gradients and quadrupole couplings", "method": {"name": "r²SCAN", "program": "dft", "known_error": "These runs use's own PAW data, which differ from the ground state's."}, "notes": ["The gradients are for atoms at rest. Vzz is the tensor's principal value of largest size. A coupling is the size of eQVzz/h, for the isotope's tabulated quadrupole moment Q (Stone, IAEA, INDC(NDS)-0833, 2021).", "Spin–orbit coupling is left out, which can move the gradients at and beside Ir, Pt and Sb. In our tests it moved some heavy elements' by next to nothing, and Bi's in Bi₂Se₃ by over half.", "We haven't compared a gradient at Pt with measurement, so the known error doesn't cover it."], "caution": "Some of these results are doubtful; see the notes after them.", "structure": {"cell": {"a": 6.84, "c": 5.234}, "sites": [["Ir", "1a", 0, 0, 0], ["Pt", "2d", "1/3", "2/3", 0.5], ["Sb", "6k", 0.3525, 0, 0.2222]], "relaxed_in": "r²SCAN", "starting_structure": "a calculated one from the Alexandria database"}, "values": {"sites": {"Ir": {"Vzz_1e21_V_per_m2": -11.8, "asymmetry": 0.0, "Vzz_axis": "along c", "isotope": "191Ir", "quadrupole_coupling_size_MHz": 233, "highest_NQR_line_MHz": 117}, "Pt": {"Vzz_1e21_V_per_m2": 6.05, "asymmetry": 0.0}, "Sb": {"Vzz_1e21_V_per_m2": 15.7, "asymmetry": 0.39, "isotope": "121Sb", "quadrupole_coupling_size_MHz": 206, "highest_NQR_line_MHz": 60.0}}}, "ground_state": {"method": "r²SCAN", "program": "dft", "energy_above_hull_meV_per_atom": 108, "magnetic_order": "none"}, "notes_on_the_results": {"notes": ["By Löwdin's projections in the DFT code, Ir's d orbitals hold 8.18 electrons, and dxy + dx²−y² − (dxz + dyz)/2 − dz² is −0.20, with z along the axis of Vzz. These counts move charge from anions to cations, so they compare only between sites with like neighbours, and to about 0.03 electron. A positive imbalance makes Vzz more positive, but uneven p orbitals, which aren't counted, often outweigh it.", "The gradient at Pt is what is left of large parts that cancel.", "The gradient at Ir is less sure than the known error says.", "At Pt and Sb, a coarser mesh of k-points may change the gradient by up to a quarter, or by 0.04 × 10²¹ V/m² where it is small."]}, "run_times": {"this_property": ["r²SCAN single point with electric field gradients (9 atoms, 2,304 k-points): 2.3 min on 4 vCPUs (Intel Xeon).", "r²SCAN single point with electric field gradients on a coarser k-mesh as a check (9 atoms, 1,200 k-points): 88 s on 4 vCPUs (Intel Xeon).", "r²SCAN single point (9 atoms, 640 k-points): 38 s on 4 vCPUs (AMD EPYC).", "Together these used 18 vCPU-minutes."]}}